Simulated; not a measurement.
{"formula": "Pb0.75Cr0.25S", "space_group": "Fm-3m", "property": "random alloy", "of": {"alloy": "Pb1-xCrxS", "x": 0.25}, "method": {"name": "r²SCAN+rVV10 on a special quasirandom cell of 64 atoms, at 0 K and without the entropy of mixing", "program": "The DFT code, and icet 4.0 for the arrangement", "known_error": "We have no test on such alloys, and in our tests on eight alloys of two metals, the mixing energy missed the measured or fitted one by 17 meV per atom on average, and by 48 in Cu–Au."}, "notes": ["The cell's spins were started in the antiferromagnetic order that was found for CrS. No other start was tried, so a lower state may exist, and a real alloy's spins may be disordered. The mixing energy is taken from each end member's own lowest state, which for PbS has no moments.", "In our tests on metals, r²SCAN made strong magnets' moments 14% too large on average, and gave moments to many that have no magnetic order, which can also shift a mixing energy.", "Without a U, r²SCAN's gap in a compound with moments on an open d shell can be several times too narrow, or missing.", "The distances are means over each shared site's 6 nearest atoms.", "The formation energy is relative to fcc Pb, antiferromagnetic bcc Cr and orthorhombic S₈."], "structure": {"cell": {"a": 5.774}, "sites": [[{"Pb": 0.75, "Cr": 0.25}, "4a", 0, 0, 0], ["S", "4b", 0.5, 0.5, 0.5]], "relaxed_in": "r²SCAN+rVV10", "starting_structure": "one between the relaxed PbS and CrS, both begun in the structure of PbS, which is a measured one from the Crystallography Open Database"}, "values": {"mixing_energy_meV_per_atom": 89.8, "interaction_parameter_eV_per_shared_site": 0.958, "formation_energy_eV_per_atom": -0.64, "net_spin_moment_μB_per_atom": null, "mean_sizes_of_spin_moments_in_atomic_spheres_μB": {"Cr": 3.42}, "density_g_per_cm3": 6.92, "volume_Å3_per_atom": 24.06, "volume_above_vegards_law_percent": 3.2, "mean_nearest_neighbour_distances_Å": {"Pb–S": 2.98, "Cr–S": 2.68}}, "ground_state": {"method": "r²SCAN+rVV10", "program": "dft", "energy_above_hull_meV_per_atom": 114}, "notes_on_the_results": {"notes": ["The cell has no gap in r²SCAN+rVV10, so HSE06 wasn't run.", "Among measured and predicted phases the hull is of PbS (Fm-3m), PbCr5S8 (C2/m) and Pb, and lies 24 meV per atom below the end members in this structure, from which the mixing energy is taken.", "The mixing energy takes the end members on the cell's own k-points, and would be 90.1 meV per atom with them on their usual meshes. In our tests on small cells of metals, the k-points left errors of up to 4 meV per atom in the mixing energy.", "The cell's net moment of 0.13 μB per atom doesn't count as a value, since it depends on how this one arrangement shares the atoms between the two directions of spin.", "The structure is the supercell's average, in PbS's symmetry, and the atoms lie up to 0.70 Å from its sites. A learned potential took the relaxation's first steps, and DFT finished it."]}, "run_times": {"this_property": ["r²SCAN+rVV10 single point, 2 runs (2 atoms, 6×6×6 k-mesh): 3 s and 5 s (spin-polarised) on 4 vCPUs (Intel Xeon 6975P-C).", "r²SCAN+rVV10 relaxation, 2 runs (2 atoms): 5 s (7×7×7 k-mesh, 5 steps) and 5 s (9×9×9 k-mesh, 4 steps) on 4 vCPUs (Intel Xeon 6975P-C).", "r²SCAN+rVV10 single point with band energies, 2 runs (2 atoms, 432 k-points): 3 s (bands at 12 k-points) and 9 s (bands at 97 k-points) on 4 vCPUs.", "r²SCAN+rVV10+SOC single point with band energies, 2 runs (2 atoms, 6×6×6 k-mesh): 3 s (bands at 7 k-points) and 6 s (with a search for the band edges over many further k-points) on 4 vCPUs.", "The learned potential PET-OMat, first guess at the structure, which DFT may not use (2 atoms): 8 s on 4 vCPUs (AMD EPYC).", "r²SCAN+rVV10 single point, 13 runs: from 6 s (2 atoms, 7×7×7 k-mesh, spin-polarised) to 23 s (4 atoms, 1,152 k-points, spin-polarised) on 4 vCPUs (Intel Xeon), summing to 2.6 min.", "r²SCAN+rVV10 single point (64 atoms, 72 k-points, spin-polarised): 9.7 min on 16 vCPUs (Intel Xeon).", "r²SCAN+rVV10 relaxation, 4 runs (spin-polarised): from 6 s (2 atoms, 10×10×10 k-mesh, 3 steps) to 16 s (2 atoms, 14×14×14 k-mesh, 5 steps) on 4 vCPUs (Intel Xeon), summing to 49 s.", "r²SCAN+rVV10 relaxation, 4 runs (spin-polarised): from 10 s (8 atoms, 288 k-points, 6 steps) to 7.0 min (64 atoms, 36 k-points, 2 steps) on 16 vCPUs (Intel Xeon), summing to 7.8 min.", "r²SCAN+rVV10 single point with band energies (4 atoms, 3,380 k-points, bands at 298 k-points, spin-polarised): 13 s on 16 vCPUs (Intel Xeon).", "The learned potential PET-OMat, relaxations of the shaken end members, with the choice of their supercell (64 atoms): 30 s on 4 vCPUs (AMD EPYC).", "icet and the learned potential PET-OMat, search for a special quasirandom structure, and its relaxation to start DFT from (64 atoms): 51 s on 4 vCPUs (AMD EPYC).", "r²SCAN+rVV10 relaxation, unconverged, 2 runs (64 atoms, 36 k-points, spin-polarised, 6 steps): 19 to 24 min each on 16 vCPUs (Intel Xeon).", "Together these used 17 vCPU-hours.", "Of these, the runs added for a random alloy's supercell (methods run: r²SCAN+rVV10, a learned potential) used 17 vCPU-hours.", "A calculation may also rest on runs that weren't added for it.", "Its runs, timed or not, include those on its pure end members."]}}